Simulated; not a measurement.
{"formula": "VWFe", "space_group": "P4/nmm", "property": "magnetic ground state among collinear orders", "method": {"name": "r²SCAN", "program": "dft", "known_error": "On metals of V to Ni other than oxides and halides in our tests, it told rightly whether a magnet has a net moment or is an antiferromagnet in 82 of 96, made strong magnets' net moments 14% too large on average, and gave moments to 13 of 22 that have no magnetic order. Its competing phases and elements may have used any of our builds. Put on one zero, their energies agreed within 0.13 meV per atom in nine of ten, but about one magnetic run in fifty ended in another state."}, "notes": ["The moments are spins alone, and a site's is that within a sphere whose radius is about 0.4 of its atom's shortest bond.", "The values with spin–orbit coupling rest on a further run, with no atom moved and the spins started along c. All the others leave it out.", "The polarisation is averaged over about 0.1 eV.", "Moments that are too large can reverse the polarisation's sign, as they do in iron.", "r²SCAN puts the magnetic metals Cr, Fe and Co too low in energy beside many of their compounds, so one that has been made can seem unstable, most of all where that element is among its competing phases.", "In our tests r²SCAN made most magnetic metals' net moments too large, a few by over half. A weak moment can be several times too large, and even a large one may not be real."], "caution": "Some of these results are doubtful; see the notes after them.", "values": {"magnetic_order": "ferrimagnetic", "kind_of_order_is_decided_in_this_method": true, "net_moment_μB_per_formula_unit": 1.62, "magnetisation_T": 0.46, "site_moments_μB": {"V": -0.98, "W": 0.16, "Fe": 2.69}, "spin_polarisation_at_fermi_level_percent": 0, "with_spin_orbit": {"sizes_of_spin_moments_μB": {"V": 0.96, "W": 0.16, "Fe": 2.69}, "net_spin_moment_μB_per_formula_unit": 1.67}, "without_it_on_the_same_k_points": {"sizes_of_spin_moments_μB": {"V": 0.95, "W": 0.17, "Fe": 2.7}, "net_spin_moment_μB_per_formula_unit": 1.69}, "list_of_orders": [{"order": "the ground state's order (spins opposed in all of the Fe–V pairs at 2.56 Å, none of the Fe–Fe pairs at 2.57 Å, none at 3.05 Å and none of the V–V pairs at 5.20 Å)", "energy_meV_per_magnetic_atom": 0}, {"order": "spins opposed in all of the Fe–V pairs at 2.56 Å, none of the Fe–Fe pairs at 2.57 Å, none at 3.05 Å and all of the V–V pairs at 5.20 Å", "energy_meV_per_magnetic_atom": 6.1}, {"order": "spins opposed in half of the Fe–Fe pairs at 2.57 Å and half at 3.05 Å (no moment on V)", "energy_meV_per_magnetic_atom": 183}]}, "structure": {"origin_choice": 2, "cell": {"a": 3.047, "c": 8.905}, "sites": [["V", "2c", 0.25, 0.25, 0.2345], ["W", "2c", 0.25, 0.25, 0.5907], ["Fe", "2c", 0.25, 0.25, 0.9218]], "relaxed_in": "r²SCAN", "starting_structure": "a calculated one from the Alexandria database"}, "ground_state": {"method": "r²SCAN", "program": "dft", "energy_above_hull_meV_per_atom": 54}, "notes_on_the_results": {"notes": ["By their coarse meshes of k-points, the list's energies can be several meV off.", "Spins are opposed in all of the Fe–V pairs at 2.56 Å and in none of the Fe–Fe pairs at 2.57 Å.", "This is the lowest state found from 19 collinear starts. The list's distances and energies, per V or Fe atom, are from rougher runs with fewer k-points, on the structure relaxed from parallel spins. Some spins of a parallel start turned over by themselves, so there is no relaxed parallel state to compare with. The list leaves out further states, from +184 up."]}}